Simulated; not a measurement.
{"formula": "RbInTe2", "space_group": "I4/mcm", "property": "infrared spectrum", "method": {"name": "r²SCAN+rVV10, from the harmonic vibrations at Γ and the Born charges, with the response to a field in r²SCAN", "program": "dft", "known_error": "In our tests of r²SCAN on 200 measured infrared and Raman lines of 41 crystals, half of the frequencies were within 1.6% and nine in ten within 7%, soft ones worst, but no intensity was compared with a measurement."}, "notes": ["Only a few kinds of bond are examined in naming a mode's motion, so it may also stretch others.", "The lines are at their harmonic, transverse frequencies. Stability away from Γ wasn't calculated. Intensities are areas, averaged over directions and for a mole of the formula as it's written. A relative one has the largest as 100, and is null where symmetry forbids the line. Brackets give the direction of the field that is absorbed. Only the main shares of the kinetic energy are given.", "The values leave out spin–orbit coupling.", "The remaining notes are on the crystal's structure and ground state.", "The gap in r²SCAN+rVV10 is typically 20 to 30% too narrow, by our tests.", "With spin–orbit coupling a gap in r²SCAN+rVV10 is usually too narrow, so it needn't be nearer the real one than the gap without."], "values": {"infrared_active_lines": 5, "strongest_line_cm-1": 147, "its_intensity_km_per_mol": 226, "total_intensity_km_per_mol": 440, "highest_polar_longitudinal_frequency_cm-1": 178, "lines": [{"frequency_cm-1": 49, "symmetry": "Eg", "relative_intensity": null, "raman_active": true, "kinetic_energy": "Te 42%, In 34%, Rb 24%"}, {"frequency_cm-1": 54, "symmetry": "A2g", "relative_intensity": null, "raman_active": false, "kinetic_energy": "Te 80%, Rb 20%"}, {"frequency_cm-1": 59, "symmetry": "Eu (⊥ c)", "relative_intensity": 1, "raman_active": false, "kinetic_energy": "Te 48%, Rb 34%, In 19%"}, {"frequency_cm-1": 62, "symmetry": "A2u (∥ c)", "relative_intensity": 3, "raman_active": false, "kinetic_energy": "Rb 81%"}, {"frequency_cm-1": 71, "symmetry": "Eg", "relative_intensity": null, "raman_active": true, "kinetic_energy": "Rb 74%, In 20%"}, {"frequency_cm-1": 75, "symmetry": "B1g", "relative_intensity": null, "raman_active": true, "kinetic_energy": "Te 100%"}, {"frequency_cm-1": 89, "symmetry": "B2g", "relative_intensity": null, "raman_active": true, "kinetic_energy": "Te 63%, In 37%"}, {"frequency_cm-1": 97, "symmetry": "Eu (⊥ c)", "relative_intensity": 32, "raman_active": false, "kinetic_energy": "Te 52%, Rb 47%"}, {"frequency_cm-1": 102, "symmetry": "A2g", "relative_intensity": null, "raman_active": false, "kinetic_energy": "Rb 80%, Te 20%"}, {"frequency_cm-1": 112, "symmetry": "B1u", "relative_intensity": null, "raman_active": false, "kinetic_energy": "Te 100%"}, {"frequency_cm-1": 129, "symmetry": "A1g", "relative_intensity": null, "raman_active": true, "kinetic_energy": "Te 100%", "motion": "stretches In–Te"}, {"frequency_cm-1": 138, "symmetry": "Eg", "relative_intensity": null, "raman_active": true, "kinetic_energy": "Te 52%, In 46%", "motion": "stretches In–Te"}, {"frequency_cm-1": 147, "symmetry": "A2u (∥ c)", "relative_intensity": 100, "raman_active": false, "kinetic_energy": "In 66%, Te 34%", "motion": "stretches In–Te"}, {"frequency_cm-1": 162, "symmetry": "Eu (⊥ c)", "relative_intensity": 58, "raman_active": false, "kinetic_energy": "In 55%, Te 45%", "motion": "stretches In–Te"}, {"frequency_cm-1": 188, "symmetry": "B2g", "relative_intensity": null, "raman_active": true, "kinetic_energy": "In 63%, Te 37%", "motion": "stretches In–Te"}]}, "structure": {"cell": {"a": 8.817, "c": 7.39}, "sites": [["Rb", "4a", 0, 0, 0.25], ["In", "4b", 0, 0.5, 0.25], ["Te", "8h", 0.1717, 0.6717, 0]], "relaxed_in": "r²SCAN+rVV10", "starting_structure": "a calculated one from the Materials Project"}, "ground_state": {"method": "r²SCAN+rVV10", "program": "dft", "energy_above_hull_meV_per_atom": 0, "magnetic_order": "none"}, "notes_on_the_results": {"notes": ["By symmetry, the optical modes are A1g + B1g + 2B2g + 3Eg, seen in Raman spectra alone; 2A2u + 3Eu, seen in infrared spectra alone; and 2A2g + B1u, seen in neither.", "The Born charges, as means over directions and each element's atoms, are 1.23 for Rb, 2.69 for In and −1.96 for Te. A line's dipole needn't follow from the mean Born charges, since their principal values run from 2.08 to 3.90 for In and from −2.46 to −1.41 for Te."]}, "run_times": {"this_property": ["r²SCAN+rVV10 finite-difference Γ-point phonons with their ground state (8 atoms, 45 k-points): 18 s on 16 vCPUs (AMD EPYC).", "r²SCAN DFPT permittivity and Born charges with their ground state (8 atoms, 45 k-points, further k-points of its own for the field's response): 35 s on 4 vCPUs (AMD EPYC).", "Together these used 7.1 vCPU-minutes."]}}